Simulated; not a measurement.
{"formula": "C16H26N2S2", "space_group": "P-1", "property": "relaxed structure and formation energy", "method": {"name": "r²SCAN+rVV10", "program": "dft", "known_error": "On molecular and organic crystals with hydrogen in our tests, none with a Hubbard U, it put 14 formation energies 0.1 eV per atom below their measured enthalpies, and made volumes 5% too small, on average. Its competing phases and elements may have used any of our builds. Put on one zero, their energies agreed within 0.13 meV per atom in nine of ten, but about one magnetic run in fifty ended in another state."}, "notes": ["The hull is built from a list of measured and predicted phases of these elements, in the same method. Most of those were relaxed by a learned potential and then loosely by DFT, which in a few left the potential's cell as it was.", "The formation energy leaves out zero-point energy, which matters with so much hydrogen.", "The cohesive energy is relative to free atoms, and not to free molecules.", "An organic compound can lie far above the hull and still keep, since its bonds change only over high barriers.", "The groups are judged by their atoms' distances, and leave out bonds to metals.", "A label such as C1 counts that element's sites, in the structure's order.", "The formation energy is relative to graphite, H₂ molecules, N₂ molecules and orthorhombic S₈.", "Our list of phases has no other structure of this formula, so none was compared.", "In a crystal of molecules, the gap in r²SCAN+rVV10 was typically 35 to 45% narrower than by G₀W₀ in our tests."], "structure": {"cell": {"a": 5.613, "b": 8.469, "c": 8.818, "alpha": 94.13, "beta": 96.01, "gamma": 102.75}, "sites": [["C", "2i", 0.0006, 0.0041, 0.2893], ["C", "2i", 0.0842, 0.4742, 0.7475], ["C", "2i", 0.1559, 0.1431, 0.2162], ["C", "2i", 0.2787, 0.6371, 0.1364], ["C", "2i", 0.2885, 0.4438, 0.3228], ["C", "2i", 0.2867, 0.2821, 0.3309], ["C", "2i", 0.3385, 0.0825, 0.1226], ["C", "2i", 0.4429, 0.5431, 0.4493], ["H", "2i", 0.0531, 0.3784, 0.6514], ["H", "2i", 0.0339, 0.1946, 0.139], ["H", "2i", 0.1007, 0.092, 0.7983], ["H", "2i", 0.1163, 0.9494, 0.3675], ["H", "2i", 0.1315, 0.9532, 0.6453], ["H", "2i", 0.1898, 0.4371, 0.8442], ["H", "2i", 0.192, 0.5863, 0.7125], ["H", "2i", 0.1616, 0.6595, 0.037], ["H", "2i", 0.2427, -0.0158, 0.0357], ["H", "2i", 0.3313, 0.7491, 0.2156], ["H", "2i", 0.4456, 0.6105, 0.0983], ["H", "2i", 0.442, 0.1806, 0.0653], ["H", "2i", 0.4706, 0.0358, 0.1965], ["N", "2i", 0.1448, 0.4973, 0.2036], ["S", "2i", 0.4725, 0.2513, 0.4918]], "relaxed_in": "r²SCAN+rVV10", "before_relaxation": {"source": "a measured one from the Crystallography Open Database", "space_group": "P-1", "cell": {"a": 5.796, "b": 8.714, "c": 9.152, "alpha": 92.29, "beta": 97.17, "gamma": 103.47}, "sites": [["C", "2i", 0.0018, 0.0302, 0.2915], ["C", "2i", 0.0531, 0.4496, 0.7363], ["C", "2i", 0.1644, 0.1597, 0.2218], ["C", "2i", 0.2904, 0.6267, 0.1351], ["C", "2i", 0.2921, 0.4489, 0.328], ["C", "2i", 0.2953, 0.2938, 0.3325], ["C", "2i", 0.337, 0.0962, 0.1388], ["C", "2i", 0.4433, 0.5424, 0.4523], ["H", "2i", 0.003, 0.359, 0.66], ["H", "2i", 0.063, 0.206, 0.154], ["H", "2i", 0.101, 0.049, 0.784], ["H", "2i", 0.101, 0.979, 0.356], ["H", "2i", 0.11, 0.924, 0.654], ["H", "2i", 0.15, 0.421, 0.82], ["H", "2i", 0.151, 0.542, 0.7], ["H", "2i", 0.189, 0.649, 0.052], ["H", "2i", 0.25, 0.015, 0.066], ["H", "2i", 0.372, 0.726, 0.195], ["H", "2i", 0.427, 0.589, 0.097], ["H", "2i", 0.436, 0.184, 0.099], ["H", "2i", 0.444, 0.052, 0.212], ["N", "2i", 0.1502, 0.5042, 0.2124], ["S", "2i", 0.4801, 0.2594, 0.4879]]}}, "values": {"formation_energy_eV_per_atom": -0.08, "energy_above_hull_meV_per_atom": 138, "cohesive_energy_eV_per_atom": 4.42, "band_gap_eV": 3.3, "gap_is_direct": false, "least_direct_gap_eV": 3.42, "density_g_per_cm3": 1.27, "volume_Å3_per_atom": 8.8, "magnetic_order": "none", "covalent_groups_of_non_metals_per_formula_unit": {"C16H26N2S2": 1}, "dimensions_of_bonding": 0, "is_polar": false, "nearest_neighbours_Å": {"C–H": 1.09, "C–C": 1.37, "C–N": 1.42, "C–S": 1.73}, "neighbours": {"C1 and C7": "3 H at 1.09 Å and 1 C at 1.53 Å", "C2 and C4": "3 H at 1.09 to 1.10 Å and 1 N at 1.45 to 1.46 Å", "C3": "1 H at 1.10 Å and 3 C (1 at 1.50 and 2 at 1.53 Å)", "C5": "2 C at 1.37 and 1.43 Å and 1 N at 1.42 Å", "C6 and C8": "2 C at 1.37 to 1.50 Å (114 to 127° apart) and 1 S at 1.73 to 1.74 Å", "H1, H2, H3, H4, H5, H6, H7, H8, H9, H10, H11, H12 and H13": "1 C at 1.09 to 1.10 Å", "N": "3 C (1 at 1.42, 1 at 1.45 and 1 at 1.46 Å)", "S": "2 C at 1.73 and 1.74 Å (92° apart)"}, "lowest_mixture_of_other_formulas": [{"formula": "CH4", "space_group": "I-43m", "share_of_atoms": 0.489, "formation_energy_eV_per_atom": -0.258, "structure_is_from": "the Materials Project"}, {"formula": "C", "share_of_atoms": 0.25}, {"formula": "(NH4)2S", "space_group": "Fm-3m", "share_of_atoms": 0.179, "formation_energy_eV_per_atom": -0.377, "structure_is_from": "OQMD"}, {"formula": "(NH4)2S5", "space_group": "P2_1/c", "share_of_atoms": 0.082, "formation_energy_eV_per_atom": -0.3, "structure_is_from": "the Materials Project"}], "energy_above_that_mixture_meV_per_atom": 138}, "measured": ["Measured at 293 K: a = 5.796 Å, b = 8.714 Å, c = 9.152 Å, α = 92.29°, β = 97.17° and γ = 103.47° (source paper unknown; COD 2000417). The relaxed volume is 9.0% smaller. In the measured cell, the relaxed fractional coordinates put every atom but H within 0.26 Å of its measured place, and every H within 0.41 Å. A measured place of H is often rough, above all where it was found with X-rays, which hardly see H and put it too near the atom that it is bonded to.", "Measured: volume 9.67 Å³/atom (293 K, diffraction)."], "notes_on_the_results": {"notes": ["DFT reaches this structure both by itself and after a learned potential has taken the relaxation's first steps. No distortion of lower symmetry was looked for, except any that an order of spins or orbitals brings, so the crystal may be unstable against one.", "Its volume ends 9% smaller than in the measured structure from which it began. The calculation leaves out thermal and zero-point expansion.", "The strongest bonds, judged by their lengths, form separate C₁₆H₂₆N₂S₂ groups, and the shortest contact between those is H–H at 2.19 Å. Between atoms other than H it is C–C at 3.34 Å.", "No moments survive from a start with parallel spins.", "The band gap is indirect, from the zone-boundary point k = (0.5, 0, 0) to the zone-boundary point k = (0, 0.5, −0.5). The least direct gap lies at the zone-boundary point k = (0.5, 0, 0). Here k is in the reciprocal axes of the conventional cell."]}, "run_times": {"relaxation_and_ground_state": ["The learned potential PET-MAD, first guess at the structure, which DFT may not use (46 atoms): 49 s on 4 vCPUs (AMD EPYC).", "r²SCAN+rVV10 single point, 2 runs (46 atoms, 24 k-points, spin-polarised): 10 to 13 s each on 16 vCPUs (AMD EPYC).", "r²SCAN+rVV10 relaxation, 4 runs (46 atoms): from 15 s (16 k-points, 7 steps) to 28 s (24 k-points, 16 steps) on 16 vCPUs (AMD EPYC), summing to 79 s.", "r²SCAN+rVV10 single point with band energies, 2 runs (46 atoms, 24 k-points): 8 s (bands at 29 k-points) and 10 s (bands at 105 k-points) on 16 vCPUs (AMD EPYC).", "Together these used 35 vCPU-minutes."]}}